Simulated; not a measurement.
{"formula": "KNa2YBr6", "space_group": "R3", "property": "band gap", "method": {"name": "HSE06, without phonons or spin–orbit coupling, but for the values that name the coupling", "program": "dft"}, "notes": ["HSE06's band edges were sought on its k-mesh, at points where the ground state's bands lie at or near their edges, and where its own levels pointed to a narrower gap. So a place that symmetry doesn't fix is usually taken from those bands, and is only rough.", "The change that spin–orbit coupling makes to the gap is from HSE06 made self-consistent with it.", "Coordinates of k are in the reciprocal axes of the conventional cell."], "values": {"band_gap_eV": 5.79, "gap_type": "indirect, but nearly direct", "valence_top_at": "Γ", "conduction_bottom_at": "zone-boundary point k = (0.5, 0, 0.5)", "least_direct_gap_eV": 5.82, "least_direct_gap_at": "near k = (0.44, −0.12, 0.34)", "band_gap_with_spin_orbit_eV": 5.62, "gap_type_with_spin_orbit": "indirect", "conduction_bottom_with_spin_orbit_at": "near k = (0.42, −0.06, 0.14)", "least_direct_gap_with_spin_orbit_eV": 5.7}, "structure": {"cell": {"a": 7.418, "c": 20.238}, "sites": [["K", "3a", 0, 0, 0], ["Na", "3a", 0, 0, 0.1945], ["Na", "3a", 0, 0, 0.7082], ["Y", "3a", 0, 0, 0.5163], ["Br", "9b", 0.0179, 0.3403, 0.1101], ["Br", "9b", 0.0653, 0.7111, 0.2709]], "relaxed_in": "r²SCAN+rVV10", "starting_structure": "a calculated one from the Alexandria database"}, "ground_state": {"method": "r²SCAN+rVV10", "program": "dft", "energy_above_hull_meV_per_atom": 26, "band_gap_eV": 5.0, "magnetic_order": "none"}, "notes_on_the_results": {"on_the_method": {"known_error": "In our tests on ten ionic halides to which it gave 4 to 6 eV, HSE06 was 1.1 to 2.6 eV narrower than the measured band gap."}}, "run_times": {"this_property": ["HSE06 single point with band energies (10 atoms, 16 k-points, bands at 4 k-points): 27 s on 16 vCPUs (Intel Xeon).", "r²SCAN+SOC single point with band energies (10 atoms, 25 k-points, with a search for the band edges over many further k-points): 9 s on 16 vCPUs (Intel Xeon).", "HSE06+SOC single point with band energies (10 atoms, 16 k-points, bands at 4 k-points): 4.1 min on 16 vCPUs (Intel Xeon).", "r²SCAN single point, 2 runs (10 atoms): 8 s (3×3×3 k-mesh) and 20 s (5×5×5 k-mesh) on 4 vCPUs (Intel Xeon).", "r²SCAN single point with band energies, 4 runs (10 atoms, 3×3×3 k-mesh): from 11 s (bands at 15 k-points) to 28 s (bands at 51 k-points) on 4 vCPUs (Intel Xeon), summing to 71 s.", "Together these used 82 vCPU-minutes."]}}